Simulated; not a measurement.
{"formula": "Ba3BiFe2O9", "space_group": "P-3m1", "property": "altermagnetism and spin splitting", "method": {"name": "r²SCAN+U (U = 2.5 eV on Fe)", "program": "dft", "known_error": "Its classing of a given order agreed with a second analysis for all 137 antiferromagnets in our tests, so it is as sure as the calculated order and structure."}, "notes": ["The values leave out spin–orbit coupling.", "The remaining notes are on the crystal's structure and ground state.", "r²SCAN+U can choose the wrong magnetic order, or give one to a crystal that really has none."], "caution": "The crystal's structure or ground state is in some doubt; see the notes after the results.", "structure": {"cell": {"a": 5.756, "c": 7.078}, "sites": [["Ba", "1a", 0, 0, 0], ["Ba", "2d", "1/3", "2/3", 0.3257], ["Bi", "1b", 0, 0, 0.5], ["Fe", "2d", "1/3", "2/3", 0.8442], ["O", "3e", 0.5, 0, 0], ["O", "6i", 0.1717, 0.8283, 0.6737]], "relaxed_in": "r²SCAN+U (U = 2.5 eV on Fe)", "starting_structure": "a calculated one from the Alexandria database"}, "values": {"is_altermagnet": false, "largest_spin_moment_within_a_sphere_μB": 3.77}, "ground_state": {"method": "r²SCAN+U", "program": "dft", "energy_above_hull_meV_per_atom": 28, "magnetic_order": "antiferromagnetic"}, "notes_on_the_results": {"notes": ["In the calculated order, spins are parallel out to 5.76 Å, and opposed in all of the Fe–Fe pairs at 5.90 Å and in none at 7.00 Å. The real crystal's pattern can be another.", "It isn't an altermagnet, since a translation takes one spin's atoms to the other's, which makes the two spins' bands the same at every k-point. None of the orders that were searched is one.", "The remaining notes are on the crystal's structure and ground state.", "The Fe ions lie on a symmetry axis and, by a rough count from the net moment, may have their d level partly filled, and no run started from a Jahn–Teller distortion that alternates from ion to ion. So r²SCAN+U could have missed a gap that needs such a distortion, or an order of the orbitals or charges.", "The ground state's Fermi level lies about 0.5 eV below a gap of about 0.6 eV, with 2 holes between them for every 30 atoms.", "The crystal comes out as a metal with its U, which suits insulators: a U favours moments, and an order of charges or orbitals that would open a gap can be missed."]}}